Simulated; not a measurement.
{"formula": "CaBiCr2O6", "space_group": "Pmn2_1", "property": "Bader charges", "method": {"name": "r²SCAN+U (U = 1 eV on Cr), with Bader's analysis of the density", "program": "our DFT code", "known_error": "In our tests on over 100 crystals, our DFT code's and VASP's mean charges of an element differed by 0.01 e in the median, and by about 0.3 e at most, in perchlorates, where our DFT code's match a calculation with all the electrons."}, "notes": ["A Bader charge is not an oxidation state: in a salt it's usually smaller, and in an alloy it also counts how the atoms share the space.", "Our own script averages the atoms' charges, and gives any maximum of the density on a bond between two like atoms of a non-metal or metalloid to those atoms.", "Electrons between the atoms, as in an electride, count as an atom's unless the density has a maximum there.", "The values leave out spin–orbit coupling.", "The remaining notes are on the crystal's structure and ground state.", "r²SCAN+U can choose the wrong magnetic order, or give one to a crystal that really has none.", "With a U, an order of the d orbitals can distort a crystal far more than it really does."], "caution": "The crystal's structure or ground state is in some doubt; see the notes after the results.", "values": {"mean_charges_e": {"Ca": 1.6, "Bi": 2.05, "Cr": 1.93, "O": -1.25}, "mean_basin_volumes_Å3": {"Ca": 11.1, "Bi": 15.3, "Cr": 7.3, "O": 11.7}}, "structure": {"cell": {"a": 7.582, "b": 5.487, "c": 5.329}, "sites": [["Ca", "2a", 0, 0.1985, 0], ["Bi", "2a", 0, 0.6989, 0.4728], ["Cr", "4b", 0.2489, 0.2499, 0.4873], ["O", "2a", 0, 0.2793, 0.5744], ["O", "2a", 0, 0.778, 0.8945], ["O", "4b", 0.2021, 0.4594, 0.1948], ["O", "4b", 0.2036, 0.9539, 0.2849]], "relaxed_in": "r²SCAN+U (U = 1 eV on Cr)", "starting_structure": "a calculated one from the Alexandria database"}, "ground_state": {"method": "r²SCAN+U", "program": "our DFT code", "energy_above_hull_meV_per_atom": 36, "magnetic_order": "ferromagnetic"}, "notes_on_the_results": {"notes": ["The remaining notes are on the crystal's structure and ground state.", "The crystal's relaxation began in space group Cm with 10 atoms in the primitive cell, and didn't keep that symmetry.", "The ground state's Fermi level lies about 0.8 eV below a gap of about 1.4 eV, with 2 holes between them for every 20 atoms.", "The crystal comes out as a metal with its U, which suits insulators: a U favours moments, and an order of charges or orbitals that would open a gap can be missed."]}, "run_times": {"this_property": ["Our DFT code, r²SCAN+U single point with Bader charges (40 atoms, 224 k-points, spin-polarised): 5.1 min on 16 vCPUs (AMD EPYC)."]}}